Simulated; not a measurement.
{"formula": "Sc6WBi2", "space_group": "P-62m", "property": "relaxed structure and formation energy", "method": {"name": "r²SCAN", "program": "dft", "known_error": "On compounds other than oxides and halides in our tests, it missed measured formation enthalpies by 0.06 eV per atom and volumes by 1.6% on average. Its competing phases and elements may have used any of our builds. Put on one zero, their energies agreed within 0.13 meV per atom in nine of ten, but about one magnetic run in fifty ended in another state."}, "notes": ["A learned potential took the relaxation's first steps, and DFT finished it. No distortion of lower symmetry was looked for, except any that an order of spins or orbitals brings, so the crystal may be unstable against one.", "The values with spin–orbit coupling rest on a further run, with no atom moved. All the others leave it out. In our tests on four compounds of Pb, formation energies lay 0.12 eV per atom below measured enthalpies on average without the coupling, and 0.03 below with it.", "The hull is built from a list of measured and predicted phases of these elements, in the same method. Most of those were relaxed by a learned potential and then loosely by DFT, which in a few left the potential's cell as it was.", "In our tests the cohesive energies of 22 transition metals missed by 0.4 eV per atom on average, and a compound carries its elements' errors in proportion.", "Without spin–orbit coupling, which lowers free atoms of Tl, Pb, Bi and Po, the cohesive energy is too high.", "The states at the Fermi level are averaged over about 0.1 eV.", "A label such as Sc1 counts that element's sites, in the structure's order.", "Our list of phases has no other structure of this formula, so none was compared."], "structure": {"cell": {"a": 7.717, "c": 4.158}, "sites": [["Sc", "3f", 0.388, 0, 0], ["Sc", "3g", 0.7659, 0, 0.5], ["W", "1a", 0, 0, 0], ["Bi", "2d", "1/3", "2/3", 0.5]], "relaxed_in": "r²SCAN", "before_relaxation": {"source": "a calculated one from the Alexandria database", "space_group": "P-62m", "cell": {"a": 7.757, "c": 4.154}, "sites": [["Sc", "3f", 0.3861, 0, 0], ["Sc", "3g", 0.7656, 0, 0.5], ["W", "1a", 0, 0, 0], ["Bi", "2d", "1/3", "2/3", 0.5]]}}, "values": {"formation_energy_eV_per_atom": -0.424, "energy_above_hull_meV_per_atom": 16, "cohesive_energy_eV_per_atom": 4.5, "band_gap_eV": 0.0, "states_at_fermi_level_per_eV_per_atom": 0.34, "unenhanced_sommerfeld_coefficient_mJ_per_K2_per_mol_of_atoms": 0.8, "density_g_per_cm3": 6.75, "volume_Å3_per_atom": 23.83, "magnetic_order": "none", "formation_energy_with_spin_orbit_eV_per_atom": -0.4, "band_gap_with_spin_orbit_eV": 0.0, "states_at_fermi_level_with_spin_orbit_per_eV_per_atom": 0.35, "dimensions_of_bonding": 3, "is_polar": false, "nearest_neighbours_Å": {"Sc–W": 2.75, "Sc–Bi": 3.03}, "neighbours": {"Sc1": "1 W at 2.99 Å, 4 Bi at 3.17 Å and 6 Sc (4 at 3.34 and 2 at 3.58 Å)", "Sc2": "2 W at 2.75 Å, 2 Bi at 3.03 Å and 8 Sc (2 at 3.13, 4 at 3.34 and 2 at 3.58 Å)", "W": "9 Sc (6 at 2.75 and 3 at 2.99 Å) [tricapped trigonal prism]", "Bi": "9 Sc (3 at 3.03 and 6 at 3.17 Å)"}, "lowest_mixture_of_other_formulas": [{"formula": "Sc2Bi", "space_group": "P4/nmm", "share_of_atoms": 0.667, "formation_energy_eV_per_atom": -0.66, "structure_is_by_analogy": true}, {"formula": "Sc", "share_of_atoms": 0.222}, {"formula": "W", "share_of_atoms": 0.111}], "energy_above_that_mixture_meV_per_atom": 16}, "notes_on_the_results": {"notes": ["The formation energy is relative to hcp Sc (ferromagnetic in r²SCAN, unlike the real metal; the moments lower that metal by about 40 meV per Sc atom), bcc W and rhombohedral Bi.", "No lower state came from starting with parallel or opposed spins. The first, coarse run had moments, which died in the relaxation."]}, "run_times": {"relaxation_and_ground_state": ["The learned potential PET-MAD, first guess at the structure, which DFT may not use (9 atoms): 9 s on 4 vCPUs (AMD EPYC).", "r²SCAN single point, 9 runs (9 atoms): from 13 s (225 k-points, light settings) to 35 s (588 k-points) on 4 vCPUs (AMD EPYC), summing to 3.4 min.", "r²SCAN single point, 3 runs (18 atoms, spin-polarised, light settings): from 20 s (5×5×5 k-mesh) to 40 s (162 k-points) on 16 vCPUs (AMD EPYC), summing to 98 s.", "r²SCAN relaxation, 2 runs (9 atoms, 225 k-points, spin-polarised, 5 steps): 22 to 24 s each on 16 vCPUs (AMD EPYC).", "r²SCAN single point with band energies (9 atoms, 250 k-points, bands at 120 k-points): 12 s on 16 vCPUs (AMD EPYC).", "r²SCAN single point with density of states (9 atoms, 112 k-points, 896-point k-mesh for the density of states): 24 s on 4 vCPUs (AMD EPYC).", "r²SCAN+SOC single point with density of states (9 atoms, 112 k-points, 896-point k-mesh for the density of states): 27 s on 16 vCPUs (AMD EPYC).", "Together these used 65 vCPU-minutes."]}}